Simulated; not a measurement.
{"formula": "Li10N3Br", "space_group": "P-6m2", "property": "Bader charges", "method": {"name": "r²SCAN, with Bader's analysis of the density", "program": "our DFT code", "known_error": "In our tests on over 100 crystals, our DFT code's and VASP's mean charges of an element differed by 0.01 e in the median, and by about 0.3 e at most, in perchlorates, where our DFT code's match a calculation with all the electrons."}, "notes": ["A Bader charge is not an oxidation state: in a salt it's usually smaller, and in an alloy it also counts how the atoms share the space.", "Our own script averages the atoms' charges, and gives any maximum of the density on a bond between two like atoms of a non-metal or metalloid to those atoms.", "The remaining notes are on the crystal's structure and ground state.", "The gap in r²SCAN is typically 20 to 30% too narrow, by our tests."], "structure": {"cell": {"a": 7.363, "c": 3.846}, "sites": [["Li", "1a", 0, 0, 0], ["Li", "3j", 0.1653, 0.8347, 0], ["Li", "3j", 0.5547, 0.4453, 0], ["Li", "3k", 0.8415, 0.1585, 0.5], ["N", "3j", 0.8419, 0.1581, 0], ["Br", "1d", "1/3", "2/3", 0.5]], "relaxed_in": "r²SCAN", "starting_structure": "a calculated one from the Materials Project"}, "values": {"mean_charges_e": {"Li": 0.86, "N": -2.51, "Br": -1.02}, "mean_basin_volumes_Å3": {"Li": 3.7, "N": 33.2, "Br": 43.5}}, "ground_state": {"method": "r²SCAN", "program": "our DFT code", "energy_above_hull_meV_per_atom": 0, "magnetic_order": "none"}, "run_times": {"this_property": ["Our DFT code, r²SCAN single point with Bader charges (14 atoms, 250 k-points): 19 s on 4 vCPUs (Intel Xeon)."]}}